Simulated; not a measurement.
{"formula": "La4GaSnO", "space_group": "Cmcm", "property": "Bader charges", "method": {"name": "r²SCAN, with Bader's analysis of the density", "program": "our DFT code", "known_error": "In our tests on over 100 crystals, our DFT code's and VASP's mean charges of an element differed by 0.01 e in the median, and by about 0.3 e at most, in perchlorates, where our DFT code's match a calculation with all the electrons."}, "notes": ["Sites are numbered by element in the order of the structure's list, and are given only where an element's atoms differ by 0.05 e or more.", "A Bader charge is not an oxidation state: in a salt it's usually smaller, and in an alloy it also counts how the atoms share the space.", "Our own script averages the atoms' charges, and gives any maximum of the density on a bond between two like atoms of a non-metal or metalloid to those atoms.", "Electrons between the atoms, as in an electride, count as an atom's unless the density has a maximum there.", "The values leave out spin–orbit coupling."], "structure": {"cell": {"a": 6.825, "b": 17.417, "c": 6.839}, "sites": [["La", "4c", 0, 0.0565, 0.25], ["La", "4c", 0, 0.4209, 0.25], ["La", "8d", 0.25, 0.25, 0], ["Ga", "4c", 0, 0.8806, 0.25], ["Sn", "4c", 0, 0.6102, 0.25], ["O", "4c", 0, 0.2739, 0.25]], "relaxed_in": "r²SCAN", "starting_structure": "a calculated one from the Alexandria database"}, "values": {"mean_charges_e": {"La": 1.33, "Ga": -1.88, "Sn": -2.0, "O": -1.44}, "charges_of_unlike_sites_e": {"La1": 1.23, "La2": 1.47, "La3": 1.31}, "mean_basin_volumes_Å3": {"La": 26.1, "Ga": 39.3, "Sn": 46.0, "O": 13.4}}, "ground_state": {"method": "r²SCAN", "program": "our DFT code", "energy_above_hull_meV_per_atom": 52, "magnetic_order": "none"}, "run_times": {"this_property": ["Our DFT code, r²SCAN single point with Bader charges (14 atoms, 200 k-points, spin-polarised): 28 s on 16 vCPUs (AMD EPYC)."]}}